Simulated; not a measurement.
{"formula": "Zr4CN3", "space_group": "Pm-3m", "property": "orbital make-up of the electronic states", "method": {"name": "r²SCAN, with Löwdin's projections of the states", "program": "our DFT code", "known_error": "In our tests on 61 crystals, our DFT code and VASP agreed within 0.05 eV on a centre and 1 point on a share nine times in ten, but another choice of orbitals often changes a share by 10 to 60% of itself, and typically moves a centre by 0.1 eV, or by 0.3 for an early metal's d and 0.7 for a metal's p."}, "notes": ["Our DFT code projects the states on free atoms' orbitals, made orthogonal by Löwdin's method, and our own script averages over energy, so counts and shares are approximate.", "A shell's centre is the mean energy of the middle 80% of its filled states, over all its element's atoms, and its marks are the means around their 10% and 90% points. Its count includes its share of the bonds, so a formally empty shell has one too.", "What a shell has below the lowest energy that is counted, as in the 2s bands of N, O and F, is left out, so its count can be short.", "Energies are from the Fermi level, and states are counted down to −12 eV. A shell may have gaps between its marks, so its centre is a mean and needn't be a level. Weight in a distant band can pull a mark far out, and the centre too.", "Densities of states are of both spins, and are converged to about 5%, except beside narrow peaks and in dips. Those at the Fermi level are averaged over about 0.1 eV, so beside a steep edge they take in its tail.", "The rest of the states lies in shells that aren't named, such as most elements' outer s, or in no orbital, as between the atoms. Most metals' empty p shells aren't projected on, so their neighbours' counts and shares take in part of that weight."], "values": {"filled_shells": {"Zr 4d": {"electrons_per_atom": 2.5, "centre_eV": -4.2, "lower_mark_eV": -7.0, "upper_mark_eV": -0.7}, "C 2p": {"electrons_per_atom": 3.3, "centre_eV": -3.7, "lower_mark_eV": -5.2, "upper_mark_eV": -1.8}, "N 2p": {"electrons_per_atom": 4.2, "centre_eV": -5.14, "lower_mark_eV": -6.5, "upper_mark_eV": -3.6}}, "states_at_the_fermi_level_per_eV_per_atom": 0.29, "mean_states_per_eV_per_atom_in_ranges_from_the_fermi_level": {"−1.5 to 0 eV": 0.21, "−0.3 to 0 eV": 0.27, "0 to 0.3 eV": 0.31, "0 to 1.5 eV": 0.37}, "shares_at_the_fermi_level_percent": {"Zr 4d": 78, "N 2p": 13, "C 2p": 6, "the rest": 3}, "states_at_the_fermi_level_per_eV_per_atom_of_its_element": {"Zr 4d": 0.45, "C 2p": 0.15, "N 2p": 0.1}}, "structure": {"cell": {"a": 4.617}, "sites": [["Zr", "1a", 0, 0, 0], ["Zr", "3c", 0, 0.5, 0.5], ["C", "1b", 0.5, 0.5, 0.5], ["N", "3d", 0.5, 0, 0]], "relaxed_in": "r²SCAN", "starting_structure": "a calculated one from the Alexandria database"}, "ground_state": {"method": "r²SCAN", "program": "our DFT code", "energy_above_hull_meV_per_atom": 5, "magnetic_order": "none"}, "notes_on_the_results": {"notes": ["Within 1.5 eV of the Fermi level the density of states, per eV and atom and averaged over about 0.1 eV, is highest (0.43) at +1.20 eV. Within 1.5 eV of the Fermi level it is lowest (0.10) at the lower end of that range."]}, "run_times": {"this_property": ["Our DFT code, r²SCAN single point with density of states (8 atoms, 8×8×8 k-mesh, 14×14×14 k-mesh for the density of states): 12 s on 4 vCPUs (AMD EPYC)."]}}